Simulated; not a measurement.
{"subject": "Diffusion of one Cu adatom at a close-packed step, with Co in every second site of its edge, of Cu(100)", "series": ["Cu adatoms at a close-packed step of Cu(100), with a solute in its edge, in which the solute changes"], "substrate": "The cell has Co₂Cu₇₈ and one adatom, in 10.08 × 11.55 Å at 84°, and is 22.9 Å high. It was cut from the fcc crystal (a = 3.564 Å in PBEsol), with close-packed rows along x, and its lowest 40 atoms are held. The slab is the vicinal (9 1 1) face, whose straight steps have no kinks and lie only four or five rows apart. The added element's arrangement is a chosen model, and wasn't compared with others, such as mixed, clustered or misfitted ones. In PBEsol the slab's moments of over 0.3 μB are all parallel. The clean slab was relaxed in each semilocal method, also from one random shake, which found nothing lower by over 0.02 eV. No other reconstruction was tried, whatever the real face does.", "method": {"PBEsol": "Plane-wave PAW in the DFT code, with a cutoff of 420 eV (the middle of a smooth one), 3 × 3 k-points centred on Γ, Gaussian smearing of 0.15 eV extrapolated to zero, and a dipole correction. Spin is collinear, with a free moment. Each site and saddle is converged to 0.03 eV/Å on DFT's own forces, and each saddle's DFT curvature along its path is negative or nearly zero, unless a doubt says otherwise. Forces had an SCF tolerance of 1e-6 eV an atom, which is looser than the default. Each energy had the default, and the program's search for lower electronic states. In a magnetic slab that search keeps the order of the slab's moments.", "r²SCAN+rVV10": "Converged in the same way at its own lattice constant (-0.1%), with a cutoff of 510 eV. Its points began at PBEsol's, and it had no search of its own for other sites or paths.", "RPBE": "Converged in the same way at its own lattice constant (+3.1%), with a cutoff of 420 eV. Its points began at PBEsol's, and it had no search of its own for other sites or paths.", "search": "The learned potential PET-OMat-S v1.0.0 and then PET-MAD-S v1.6.0, corrected to this case's 58 PBEsol points, proposed the structures. From 35 unlike places it found 8 sites and traced 14 paths between sites, and 4 exchanges with one surface atom, of which DFT followed the lowest if it came within about 0.6 eV of the hops. Every energy here is DFT's, but which sites a saddle joins, and the stability of each point in other directions, rest on that corrected potential.", "left_out": "The energies have no zero-point or thermal part, and no spin–orbit coupling. The cell is neutral, and the surface has no defects but those named."}, "known_errors": ["Against 5 measured barriers along steps, r²SCAN+rVV10's median error is 35% (0.27 eV), and against 10 measured Ehrlich–Schwoebel barriers it is 0.15 eV (120% of their mean size), with 0.68 eV the worst. PBEsol's are 39% and 136%, and RPBE's 30% and 98%. Always guessing the median measured value would err by 18% and 0.05 eV (44%), so both miss our marks. It was noticed afterwards that one measured descent probably counts from a trap at the step's brink. Counted so, r²SCAN+rVV10's median error falls to 0.10 eV (85%), which still misses. Real steps have kinks, at which descent can be easier. On flat faces, mostly of metals, r²SCAN+rVV10's barriers have a median error of 26% against 87 measurements, which misses our mark of 20%.", "Against 26 measured adsorption energies of metal atoms, nearly all on metals, r²SCAN+rVV10's median error is 26% (0.53 eV; always guessing the measured median gives 15%), and it binds too strongly in 21. That misses our mark of 10%.", "A harder search from other starts, begun on another potential, was made for 7 random cases of this sort (1 slower one had not ended, and may do worse). It changed none of 27 barriers by over 0.03 eV, and 1 more had a value in only one of the searches. Rearranged structures are only met by chance, and it met one over 0.1 eV below the usual search's lowest in none of those cases.", "In 4 random cases at steps, one more layer with a finer k-mesh and more vacuum changed barriers by a mean of 0.02 eV (4% of their mean size) and at most 0.05 eV, and adsorption energies by a mean of 0.01 eV (1% or less of their mean size) and at most 0.01 eV. It changed one case's Ehrlich–Schwoebel barriers by more, from +0.09 to -0.06 eV by a hop, and from -0.07 to -0.16 by exchange. Wider terraces weren't tried. "], "meanings": "An adsorption energy is from the clean slab and the free atom, and is negative where the atom binds. The terrace's hop runs along the step, between the first and second rows behind the edge's own. A barrier for descending counts from the lowest site at the brink, or from the terrace's if the brink has none. An Ehrlich–Schwoebel barrier is the descent's saddle less that of the terrace's hop. In an exchange the adatom takes the place of an atom of the edge, and pushes it out to the step's foot. Exchange on the terrace and along the foot isn't covered, though on some (100) faces it is the terrace's easier move.", "energies_eV": {"barrier for hopping on the terrace": {"PBEsol": 0.635, "r²SCAN+rVV10": 0.626, "RPBE": 0.5}, "barrier for hopping along the step's foot": {"PBEsol": 0.373, "r²SCAN+rVV10": 0.364, "RPBE": 0.297}, "barrier for descending by a hop": {"PBEsol": 0.828, "r²SCAN+rVV10": 0.883, "RPBE": 0.655}, "Ehrlich–Schwoebel barrier, by a hop": {"PBEsol": 0.122, "r²SCAN+rVV10": 0.278, "RPBE": 0.12}, "barrier for descending by exchange": {"PBEsol": 0.592, "r²SCAN+rVV10": 0.469, "RPBE": 0.487}, "Ehrlich–Schwoebel barrier, by exchange": {"PBEsol": -0.114, "r²SCAN+rVV10": -0.135, "RPBE": -0.047}, "energy at the step's foot, from the terrace": {"PBEsol": -0.493, "r²SCAN+rVV10": -0.513, "RPBE": -0.359}, "adsorption energy at the step's foot": {"PBEsol": -3.87, "r²SCAN+rVV10": -3.924, "RPBE": -2.873}}, "agreement_between_methods": ["The barrier for hopping along the step's foot spans 0.076 eV among these 3 methods, or 22% of their mean size.", "The adsorption energy at the step's foot spans 1.051 eV among these 3 methods, or 30% of their mean size.", "Of descent by a hop and descent by exchange, descent by exchange is lower in PBEsol, r²SCAN+rVV10 and RPBE.", "They agree on the sign of each energy that more than one of them gives."], "rates_per_second": {"about": "At 25, 100, 250 and 400 °C, for crossing one copy of that saddle from the site that its barrier counts from, by transition-state theory with no tunnelling or recrossing. Every method takes PBEsol's prefactors, which treat the adatom alone, on a held slab, as a quantum harmonic oscillator. The prefactors haven't been checked against measurements, and an error of 0.1 eV in a barrier changes a rate 49-fold at 25 °C and 5.6-fold at 400 °C.", "hopping on the terrace": {"prefactor": "3.8e12, 3.8e12, 3.8e12, 3.8e12 (from vibrations of 3.9, 3.9 and 5.1 THz at the site, and 3.6 and 5.7 THz across the saddle)", "PBEsol": "7.0e1, 1.0e4, 2.9e6, 6.6e7", "r²SCAN+rVV10": "1.0e2, 1.3e4, 3.5e6, 7.8e7", "RPBE": "1.3e4, 6.7e5, 5.8e7, 6.8e8", "fastest_over_slowest": "1.9e2, 67, 20, 10"}, "hopping along the step's foot": {"prefactor": "3.8e12, 3.8e12, 3.7e12, 3.7e12 (from vibrations of 3.6, 4.1 and 5.3 THz at the site, and 3.6 and 5.8 THz across the saddle)", "PBEsol": "1.9e6, 3.4e7, 9.6e8, 6.0e9", "r²SCAN+rVV10": "2.7e6, 4.6e7, 1.2e9, 7.0e9", "RPBE": "3.6e7, 3.7e8, 5.2e9, 2.2e10", "fastest_over_slowest": "19, 11, 5.4, 3.7"}, "descending by a hop": {"prefactor": "4.0e12, 4.0e12, 4.0e12, 3.9e12 (from vibrations of 3.8, 3.9 and 5.3 THz at the site, and 3.4 and 5.7 THz across the saddle)", "PBEsol": "4.0e-2, 2.6e1, 4.2e4, 2.5e6", "r²SCAN+rVV10": "4.7e-3, 4.7e0, 1.2e4, 9.7e5", "RPBE": "3.4e1, 5.7e3, 1.9e6, 4.9e7", "fastest_over_slowest": "7.1e3, 1.2e3, 1.6e2, 51"}, "descending by exchange": {"prefactor": "3.8e12, 3.8e12, 3.8e12, 3.8e12 (assumed to be that for hopping on the terrace, so these rates may be tenfold off or more)", "PBEsol": "3.7e2, 3.8e4, 7.5e6, 1.4e8", "r²SCAN+rVV10": "4.5e4, 1.8e6, 1.1e8, 1.2e9", "RPBE": "2.2e4, 1.0e6, 7.7e7, 8.5e8", "fastest_over_slowest": "1.2e2, 46, 15, 8.3"}}, "sites_and_saddles_in_PBEsol": {"terrace site": {"nearest_neighbours_A": "4 Cu at 2.38", "distance_beyond_the_edge's_row_A": -3.73, "height_over_the_edge's_row_A": 1.62, "most_displaced_atom_of_the_slab": "Cu, by 0.05 Å", "adatom's_Bader_charge_e": -0.01, "adatom's_Hirshfeld_moment_muB_along_the_top_layer's": 0.0, "change_in_the_work_function_eV": -0.13, "atoms_around_the_adatom_A": "Cu 0.00 0.00 0.00; Cu -1.28 1.50 -1.33; Cu 1.28 -1.03 -1.72; Cu -1.28 -1.03 -1.72; Cu 1.29 1.50 -1.33; Cu 0.00 0.51 -3.27; Cu 0.00 -1.98 -3.65; Cu -2.52 0.51 -3.27; Cu 2.52 0.50 -3.27; Cu 0.00 3.00 -2.90"}, "saddle on the terrace": {"energy_over_the_terrace_site_eV": 0.635, "nearest_neighbours_A": "1 Cu at 2.28, 1 Cu at 2.29", "distance_beyond_the_edge's_row_A": -3.73, "height_over_the_edge's_row_A": 1.89, "most_displaced_atom_of_the_slab": "Cu, by 0.07 Å", "adatom's_Bader_charge_e": 0.02, "adatom's_Hirshfeld_moment_muB_along_the_top_layer's": 0.0, "change_in_the_work_function_eV": -0.2, "adatom's_rough_share_of_the_motion_along_the_path": 0.94, "atoms_around_the_adatom_A": "Cu 0.00 0.00 0.00; Cu 0.00 -1.00 -2.05; Cu 0.00 1.58 -1.65; Cu 2.49 -0.96 -1.96; Cu -2.49 -0.96 -1.95; Cu 2.49 1.50 -1.58; Cu -2.50 1.51 -1.58; Cu 1.26 0.55 -3.55; Cu -1.27 0.55 -3.55; Cu 0.00 -3.45 -2.38"}, "site at the brink": {"energy_over_the_terrace_site_eV": -0.071, "nearest_neighbours_A": "1 Co at 2.36, 2 Cu at 2.38, 1 Cu at 2.40", "distance_beyond_the_edge's_row_A": -1.19, "height_over_the_edge's_row_A": 1.59, "most_displaced_atom_of_the_slab": "Cu, by 0.05 Å", "adatom's_Bader_charge_e": -0.04, "adatom's_Hirshfeld_moment_muB_along_the_top_layer's": -0.02, "change_in_the_work_function_eV": -0.12, "atoms_around_the_adatom_A": "Cu 0.00 0.00 0.00; Co -1.23 1.40 -1.45; Cu -1.26 -1.07 -1.71; Cu 1.32 1.45 -1.35; Cu 1.31 -1.06 -1.70; Cu 0.04 0.48 -3.26; Cu 0.03 3.01 -2.78; Cu -2.49 0.48 -3.27; Cu 0.03 -2.01 -3.63; Cu 2.55 0.49 -3.26"}, "saddle of the descent by a hop": {"energy_over_the_terrace_site_eV": 0.757, "nearest_neighbours_A": "1 Co at 2.26, 1 Cu at 2.32", "distance_beyond_the_edge's_row_A": 0.64, "height_over_the_edge's_row_A": 1.73, "most_displaced_atom_of_the_slab": "Co, by 0.05 Å", "adatom's_Bader_charge_e": -0.01, "adatom's_Hirshfeld_moment_muB_along_the_top_layer's": -0.05, "change_in_the_work_function_eV": -0.19, "adatom's_rough_share_of_the_motion_along_the_path": 0.97, "atoms_around_the_adatom_A": "Cu 0.00 0.00 0.00; Co -1.15 -0.38 -1.91; Cu 1.42 -0.37 -1.79; Cu 0.13 1.24 -3.17; Cu -1.14 -2.81 -2.15; Cu 1.39 -2.83 -2.14; Cu 0.13 -1.31 -3.69; Cu -3.64 -0.36 -1.82; Cu -2.40 1.23 -3.21"}, "saddle of the descent by exchange": {"energy_over_the_terrace_site_eV": 0.521, "nearest_neighbours_A": "1 Cu at 2.27, 1 Cu at 2.30, 1 Co at 2.33, 1 Cu at 2.51, 1 Cu at 2.67", "distance_beyond_the_edge's_row_A": -0.87, "height_over_the_edge's_row_A": 1.01, "most_displaced_atom_of_the_slab": "Cu, by 1.16 Å, with its neighbours 1 Cu at 2.30, 1 Cu at 2.32, 1 Cu at 2.37, 1 Co at 2.59 Å", "adatom's_Bader_charge_e": -0.05, "adatom's_Hirshfeld_moment_muB_along_the_top_layer's": -0.03, "change_in_the_work_function_eV": -0.02, "adatom's_rough_share_of_the_motion_along_the_path": 0.48, "atoms_around_the_adatom_A": "Cu 0.00 0.00 0.00; Cu 0.84 -1.72 -1.23; Cu 0.78 2.11 -0.47; Co -1.83 1.12 -0.90; Cu -1.73 -1.40 -1.14; Cu -0.49 0.09 -2.63; Cu 1.95 0.05 -2.69; Co 3.12 1.05 -0.89; Cu -0.58 2.64 -2.33; Cu 3.29 -1.42 -1.19; Cu -0.52 -2.42 -3.11; Cu 2.00 2.59 -2.39; Cu -3.04 0.09 -2.71"}, "site at the step's foot": {"energy_over_the_terrace_site_eV": -0.493, "nearest_neighbours_A": "2 Cu at 2.38, 1 Co at 2.46, 2 Cu at 2.46", "distance_beyond_the_edge's_row_A": 2.48, "height_over_the_edge's_row_A": -0.05, "most_displaced_atom_of_the_slab": "Cu, by 0.07 Å", "adatom's_Bader_charge_e": -0.02, "adatom's_Hirshfeld_moment_muB_along_the_top_layer's": -0.01, "change_in_the_work_function_eV": -0.04, "atoms_around_the_adatom_A": "Cu 0.00 0.00 0.00; Cu 1.30 -0.88 -1.78; Cu -1.31 -0.88 -1.78; Co 0.00 -2.43 -0.39; Cu -1.26 1.60 -1.38; Cu 1.26 1.60 -1.38; Cu 0.00 0.62 -3.35; Cu 2.51 -2.44 -0.32; Cu -2.51 -2.44 -0.32; Cu 0.00 -1.86 -3.75"}, "saddle along the step's foot": {"energy_over_the_terrace_site_eV": -0.12, "nearest_neighbours_A": "1 Cu at 2.26, 1 Cu at 2.44, 1 Cu at 2.49, 1 Co at 2.55", "distance_beyond_the_edge's_row_A": 2.2, "height_over_the_edge's_row_A": 0.25, "most_displaced_atom_of_the_slab": "Cu, by 0.20 Å", "adatom's_Bader_charge_e": 0.0, "adatom's_Hirshfeld_moment_muB_along_the_top_layer's": -0.01, "change_in_the_work_function_eV": -0.07, "adatom's_rough_share_of_the_motion_along_the_path": 0.9, "atoms_around_the_adatom_A": "Cu 0.00 0.00 0.00; Cu -0.17 -0.59 -2.18; Cu 1.11 -2.11 -0.56; Cu -0.17 1.88 -1.63; Co -1.38 -2.06 -0.62; Cu 2.35 -0.52 -1.95; Cu -2.68 -0.52 -1.97; Cu 2.34 1.93 -1.64; Cu -2.68 1.94 -1.66; Cu 1.11 0.95 -3.61; Cu -0.16 -3.08 -2.46; Cu -1.44 0.95 -3.61"}}, "clean_surface": {"work_function_eV": {"PBEsol": 4.61, "r²SCAN+rVV10": 4.54, "RPBE": 4.26}, "largest_Hirshfeld_moment_of_an_atom_muB": {"PBEsol": 1.7, "r²SCAN+rVV10": 1.98, "RPBE": 1.88}}, "free_atom": {"moment_muB": {"PBEsol": 1.0, "r²SCAN+rVV10": 1.0, "RPBE": 1.0}}, "run_times": ["r²SCAN+rVV10 relaxation of a bulk metal in the DFT code (1 atoms): 8 s on 8 vCPUs (AMD EPYC).", "r²SCAN+rVV10 relaxation of a clean slab (80 atoms): 1,640 s on 16 vCPUs (AMD EPYC).", "PBEsol relaxation of a bulk metal in the DFT code (1 atoms): 7 s on 8 vCPUs (AMD EPYC).", "PBEsol relaxation of a clean slab, 2 runs (80 atoms): 139 to 1,012 s each on 16 vCPUs (AMD EPYC).", "search for sites and paths on the learned potential PET-OMat-S v1.0.0 (81 atoms): 234 s on 8 vCPUs (Intel Xeon).", "PBEsol single points that steer the search in the DFT code, 12 runs (81 atoms): 169 to 333 s each on 16 vCPUs (AMD EPYC).", "search for sites and paths on the learned potential PET-MAD-S v1.6.0, corrected to the DFT points so far, 4 runs (81 atoms): 339 to 478 s each on 8 vCPUs (AMD EPYC, Intel Xeon).", "PBEsol points that settle a minimum, and its search for lower states, in the DFT code, 5 runs (81 atoms): 1,123 to 1,949 s each on 16 vCPUs (AMD EPYC).", "PBEsol points that settle a saddle, and its search for lower states, in the DFT code, 8 runs (81 atoms): 1,309 to 1,791 s each on 16 vCPUs (AMD EPYC, Intel Xeon).", "PBEsol single point of a clean slab, with the search for lower states, in the DFT code (80 atoms): 899 s on 16 vCPUs (AMD EPYC).", "PBEsol states of a free atom in the DFT code (1 atoms): 11 s on 8 vCPUs (AMD EPYC).", "PBEsol single points for the adatom's vibrations in the DFT code, 6 runs (81 atoms): 412 to 730 s each on 16 vCPUs (AMD EPYC, Intel Xeon).", "r²SCAN+rVV10 single point of a clean slab, with the search for lower states, in the DFT code (80 atoms): 2,840 s on 16 vCPUs (AMD EPYC).", "r²SCAN+rVV10 states of a free atom in the DFT code (1 atoms): 30 s on 8 vCPUs (AMD EPYC).", "r²SCAN+rVV10 points that settle a minimum, and its search for lower states, in the DFT code, 3 runs (81 atoms): 1,829 to 3,805 s each on 16 vCPUs (AMD EPYC).", "r²SCAN+rVV10 points that settle a saddle, and its search for lower states, in the DFT code, 6 runs (81 atoms): 2,745 to 5,791 s each on 16 vCPUs (AMD EPYC).", "RPBE relaxation of a bulk metal in the DFT code (1 atoms): 6 s on 8 vCPUs (AMD EPYC).", "RPBE relaxation of a clean slab, 2 runs (80 atoms): 343 to 1,537 s each on 16 vCPUs (AMD EPYC).", "RPBE single point of a clean slab, with the search for lower states, in the DFT code (80 atoms): 1,145 s on 16 vCPUs (AMD EPYC).", "RPBE states of a free atom in the DFT code (1 atoms): 11 s on 8 vCPUs (AMD EPYC).", "RPBE points that settle a minimum, and its search for lower states, in the DFT code, 3 runs (81 atoms): 1,182 to 1,842 s each on 16 vCPUs (AMD EPYC).", "RPBE points that settle a saddle, and its search for lower states, in the DFT code, 6 runs (81 atoms): 2,138 to 3,229 s each on 16 vCPUs (AMD EPYC, Intel Xeon)."]}